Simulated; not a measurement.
{"material": "amorphous SiO₂/largely crystalline HfO₂ with an oxide layer of 75% Sn and 25% Tm", "family": "dipole layers between amorphous silica and largely crystalline hafnia", "design": {"dopant": "Sn", "codopant": "Tm", "share": 25}, "added_cations_1e14_per_cm2": {"Sn": 5.44, "Tm": 1.81}, "method": "Learned potentials made this structure. NEP89 quenched the two films, and PET-MAD relaxed them, and then, with every mass set to 25 u, melted the middle of the stack at 5000 K, held it at 3200 K for 4.5 ps, cooled it to 1400 K in 9 ps and then to 100 K, and relaxed it. r²SCAN in our DFT code at 500 eV (PAW, Γ point, dipole correction) then relaxed it for up to 12 steps, towards 0.12 eV/Å. Atoms tagged 0 stayed where the potentials put them, and those tagged 2 moved as one body. The undoped stacks' and crystalline oxides' values were calculated beforehand in our DFT code, with the same PAW files. A threshold shift is the vacuum step of a blank, which is the same stack with a layer of HfO₂, less this stack's. The learned potential is poor for open 4f shells, so it melted Lu in place of Tm, and only the DFT relaxation tells the two apart. There Tm is trivalent, with its 4f electrons held in the core, so their levels are left out of the gap.", "check_against_measurements": "This method missed its check: for six elements, differences between mean shifts were 0.32 V off, where 0.25 was allowed and predicting no change gives 0.44. That supports a large change's direction, and not its size. The other quantities are unchecked. No measured shift was compared for Sn. No measured shift was compared for Tm.", "limits": "There is no silicon channel, gate metal or fixed charge, and the layer was put at the interface by hand. The potentials have no explicit long-range electrostatics. PET-MAD's energies favour large dipoles more than r²SCAN's do, so it probably exaggerates differences between layers. The slab's free faces can set its gap. The melt's height is fixed by an assumed volume for each oxide, which the added thickness mostly repeats.", "note": "This is one small glass. Its step scatters from glass to glass by 0.6 to 1.2 V, depending on the layer, so only the mean of many is a prediction. A state's shares are as our DFT code divides it among the atoms, and another division would give other shares.", "caution": "Some of these results are doubtful; see the notes after them.", "zero_of_the_shifts": "The blank only adds HfO₂ to HfO₂, which should shift nothing, yet its vacuum step lies 0.26 ± 0.05 V from that of the stack with no layer, for an unknown cause. So the zero of these shifts is unsure by about that much, and those from the blank were mostly more negative than the measured ones. This layer's mean shift is negative from the blank and positive from the stack with no layer, so the calculation doesn't show which way it moves a threshold.", "threshold_shift_of_all_cells_V": {"mean": -0.07, "standard_error": 0.075, "cells": 117, "mean_from_the_stack_with_no_layer": 0.19}, "r2SCAN": {"vacuum_step_hafnia_less_silica_eV": -1.474, "slab_gap_eV": 3.101, "highest_filled_state_shares": {"Si": 0.04, "O": 0.95, "Hf": 0.01, "Sn": 0.0, "Tm": 0.01}, "lowest_empty_state_shares": {"Si": 0.01, "O": 0.6, "Hf": 0.08, "Sn": 0.29, "Tm": 0.01}, "threshold_shift_V": -0.005, "largest_force_left_eV_per_angstrom": 0.103, "dopants": {"Sn": {"effective_coordination_number": 5.02, "oxygen_bond_angstrom": 2.03, "share_of_its_oxygens_on_Si": 0.15, "share_of_its_oxygens_on_Hf": 0.85}, "Tm": {"effective_coordination_number": 4.7, "oxygen_bond_angstrom": 2.178, "share_of_its_oxygens_on_Si": 0.55, "share_of_its_oxygens_on_Hf": 0.73}}, "Si_O_Si_bridges": 43, "oxygens_on_one_Si": 10, "O_O_bonds": 0}, "structure_from_the_learned_potentials": {"cell_angstrom": [10.5, 10.5, 29.0], "elements": "Si O Si O O O O O O Si O O Si O O O Si O O O Si O O O Si O O O O O Si O Si Si Si Si Si Si O O O O O Si Si O O O Si O O Si O Si Si O O Si O Si O O O O Si O O O O O Si O O Hf O O O O O O O O Hf Hf O Hf O O Hf O O O O O O O O O Hf Hf Hf Hf Hf Hf Hf O Hf O O O O O Hf Hf Hf Hf O O O Hf O O O Hf O O O Hf O O O O O Hf Hf O O O O Hf O Hf O O O O O Sn Sn O O Tm O Sn O Sn O Tm O O O Sn Sn O O O O", "tags": "00101001100001000111111100000101000011100011011011010110011001000110111021122122111211212121211222121211122111121121221122221122221212211212122111111111111111111111111", "positions_angstrom": [[4.132, 8.754, 5.784], [2.688, 8.373, 5.082], [0.125, 8.735, 12.571], [7.721, 10.191, 6.146], [4.382, 9.44, 14.938], [3.812, 10.216, 6.392], [1.936, 1.716, 5.903], [3.743, 3.414, 9.788], [3.991, 9.362, 11.997], [5.612, 3.394, 6.496], [0.353, 2.418, 7.993], [10.269, 0.332, 6.499], [8.254, 7.881, 8.32], [9.317, 2.854, 10.178], [8.756, 3.938, 7.755], [3.432, 5.638, 8.203], [9.342, 2.672, 8.586], [1.675, 1.724, 10.412], [3.351, 6.929, 11.917], [6.037, 3.002, 10.851], [4.098, 8.072, 11.031], [5.822, 5.371, 9.851], [9.004, 4.084, 12.562], [1.739, 6.064, 10.027], [0.407, 1.832, 6.454], [3.043, 1.366, 8.172], [9.001, 9.326, 8.303], [4.945, 4.82, 6.073], [0.233, 7.231, 5.404], [9.189, 8.74, 15.937], [9.237, 6.753, 5.842], [3.31, 8.089, 9.604], [8.638, 3.799, 6.128], [2.546, 6.866, 8.827], [3.883, 5.871, 6.648], [1.753, 7.31, 5.93], [1.841, 6.344, 11.646], [6.353, 2.342, 12.308], [4.087, 0.9, 10.45], [9.83, 2.774, 5.627], [2.514, 5.866, 5.752], [5.71, 3.415, 8.1], [0.011, 1.915, 12.379], [1.203, 1.023, 11.799], [7.04, 8.724, 5.926], [6.166, 3.387, 13.566], [9.018, 8.831, 12.674], [8.46, 1.379, 8.108], [5.336, 3.837, 9.641], [0.705, 9.984, 11.694], [4.424, 7.41, 6.672], [5.734, 10.268, 15.453], [5.634, 8.903, 5.122], [6.662, 6.576, 10.612], [9.183, 2.708, 11.818], [9.16, 6.843, 7.465], [8.917, 5.226, 5.415], [3.105, 1.922, 9.667], [7.895, 7.176, 9.712], [3.354, 1.25, 6.604], [6.888, 8.104, 7.448], [0.623, 7.374, 11.872], [7.098, 3.296, 5.831], [4.581, 2.198, 6.092], [8.854, 0.055, 7.258], [2.595, 0.907, 12.74], [6.98, 10.049, 14.469], [1.863, 7.658, 7.549], [7.119, 6.181, 12.067], [5.637, 7.835, 10.722], [4.025, 0.463, 11.992], [8.114, 7.74, 5.18], [9.18, 1.538, 23.863], [5.144, 3.295, 15.48], [0.259, 0.075, 18.537], [6.371, 1.536, 23.913], [9.181, 5.041, 23.861], [7.99, 8.467, 20.259], [1.441, 3.287, 22.102], [3.936, 8.537, 23.864], [1.083, 8.805, 16.692], [7.698, 6.694, 18.282], [1.609, 8.833, 18.664], [10.475, 10.285, 23.49], [0.047, 5.076, 19.945], [1.403, 5.175, 18.477], [3.931, 1.543, 23.859], [2.508, 6.927, 18.373], [7.809, 1.538, 22.39], [2.436, 3.441, 18.066], [3.972, 6.786, 21.904], [5.178, 1.613, 19.389], [9.187, 8.539, 23.864], [7.799, 3.636, 18.286], [2.826, 8.557, 20.318], [3.928, 5.041, 23.865], [6.37, 5.036, 23.915], [3.966, 3.294, 21.904], [3.972, 3.212, 19.503], [5.225, 6.787, 23.49], [0.188, 7.128, 15.888], [2.56, 5.038, 22.388], [9.19, 3.456, 19.778], [4.045, 6.81, 19.727], [9.268, 6.733, 19.738], [6.691, 3.288, 22.101], [10.478, 6.787, 23.486], [2.802, 1.577, 20.288], [3.002, 3.305, 15.151], [8.582, 1.548, 20.194], [8.068, 5.067, 20.322], [9.217, 3.286, 21.907], [4.839, 7.419, 15.685], [1.33, 2.874, 16.305], [7.808, 5.038, 22.39], [4.089, 0.033, 19.781], [9.22, 10.286, 21.906], [1.122, 5.038, 23.912], [4.614, 5.382, 15.052], [9.289, 10.141, 19.852], [1.121, 1.536, 23.917], [6.378, 8.539, 23.916], [6.695, 10.286, 22.098], [5.221, 3.288, 23.488], [1.359, 5.29, 16.166], [7.11, 4.311, 15.881], [6.696, 6.789, 22.104], [5.228, 10.286, 23.488], [1.444, 10.288, 22.102], [3.971, 10.284, 21.907], [0.025, 8.401, 19.916], [9.221, 6.789, 21.904], [6.523, 7.167, 14.68], [2.564, 8.539, 22.39], [2.557, 1.538, 22.391], [5.216, 5.062, 19.684], [2.744, 5.078, 20.147], [1.447, 6.789, 22.096], [10.346, 6.586, 17.838], [10.471, 3.286, 23.49], [5.914, 9.16, 16.718], [7.813, 8.538, 22.391], [1.128, 8.536, 23.913], [5.243, 8.627, 19.609], [1.784, 5.185, 12.813], [10.36, 3.344, 17.937], [9.211, 6.574, 14.658], [6.8, 8.494, 18.405], [9.823, 10.453, 16.731], [2.81, 7.316, 15.159], [5.009, 3.694, 17.457], [2.266, 9.7, 15.137], [8.474, 1.303, 16.326], [8.05, 8.381, 14.308], [3.082, 10.074, 18.147], [6.392, 5.076, 18.025], [5.369, 1.314, 15.733], [7.714, 5.157, 13.723], [1.052, 0.9, 15.935], [10.227, 3.407, 15.292], [8.242, 9.851, 18.169], [8.716, 3.214, 16.526], [2.676, 5.324, 14.583], [5.178, 6.756, 17.602], [7.864, 1.78, 12.166], [0.753, 8.717, 14.081], [5.292, 1.148, 12.698]]}, "structure_after_r2SCAN": {"cell_angstrom": [10.5, 10.5, 29.0], "elements": "Si O Si O O O O O O Si O O Si O O O Si O O O Si O O O Si O O O O O Si O Si Si Si Si Si Si O O O O O Si Si O O O Si O O Si O Si Si O O Si O Si O O O O Si O O O O O Si O O Hf O O O O O O O O Hf Hf O Hf O O Hf O O O O O O O O O Hf Hf Hf Hf Hf Hf Hf O Hf O O O O O Hf Hf Hf Hf O O O Hf O O O Hf O O O Hf O O O O O Hf Hf O O O O Hf O Hf O O O O O Sn Sn O O Tm O Sn O Sn O Tm O O O Sn Sn O O O O", "tags": "00101001100001000111111100000101000011100011011011010110011001000110111021122122111211212121211222121211122111121121221122221122221212211212122111111111111111111111111", "positions_angstrom": [[4.132, 8.754, 5.784], [2.688, 8.373, 5.082], [0.17, 8.876, 12.357], [7.721, 10.191, 6.146], [4.517, 9.687, 14.74], [3.812, 10.216, 6.392], [1.936, 1.716, 5.903], [3.776, 3.474, 9.783], [4.031, 9.416, 11.961], [5.612, 3.394, 6.496], [0.353, 2.418, 7.993], [10.269, 0.332, 6.499], [8.254, 7.881, 8.32], [9.357, 2.834, 10.171], [8.756, 3.938, 7.755], [3.432, 5.638, 8.203], [9.342, 2.672, 8.586], [1.724, 1.895, 10.41], [3.339, 6.97, 11.891], [6.099, 3.074, 10.803], [4.102, 8.11, 11.004], [5.803, 5.436, 9.784], [9.126, 4.149, 12.477], [1.719, 6.058, 9.99], [0.407, 1.832, 6.454], [3.043, 1.366, 8.172], [9.001, 9.326, 8.303], [4.945, 4.82, 6.073], [0.233, 7.231, 5.404], [9.35, 9.015, 15.711], [9.237, 6.753, 5.842], [3.296, 8.102, 9.596], [8.638, 3.799, 6.128], [2.546, 6.866, 8.827], [3.883, 5.871, 6.648], [1.753, 7.31, 5.93], [1.818, 6.39, 11.58], [6.406, 2.441, 12.265], [4.097, 0.944, 10.407], [9.83, 2.774, 5.627], [2.514, 5.866, 5.752], [5.71, 3.415, 8.1], [0.032, 1.889, 12.383], [1.236, 1.088, 11.711], [7.04, 8.724, 5.926], [6.266, 3.533, 13.476], [9.07, 9.012, 12.452], [8.46, 1.379, 8.108], [5.361, 3.891, 9.612], [0.793, 10.059, 11.414], [4.424, 7.41, 6.672], [5.86, 10.524, 15.263], [5.634, 8.903, 5.122], [6.649, 6.614, 10.563], [9.236, 2.732, 11.803], [9.16, 6.843, 7.465], [8.917, 5.226, 5.415], [3.138, 1.994, 9.632], [7.91, 7.195, 9.715], [3.354, 1.25, 6.604], [6.888, 8.104, 7.448], [0.632, 7.458, 11.759], [7.098, 3.296, 5.831], [4.581, 2.198, 6.092], [8.854, 0.055, 7.258], [2.612, 0.913, 12.701], [7.106, 10.3, 14.281], [1.863, 7.658, 7.549], [7.102, 6.196, 12.004], [5.638, 7.878, 10.694], [4.073, 0.518, 11.941], [8.114, 7.74, 5.18], [9.427, 1.901, 23.579], [5.259, 3.539, 15.333], [0.452, 0.433, 18.244], [6.618, 1.898, 23.629], [9.428, 5.403, 23.577], [8.208, 8.816, 19.971], [1.688, 3.65, 21.818], [4.183, 8.899, 23.58], [1.239, 9.157, 16.404], [7.906, 7.021, 17.998], [1.814, 9.177, 18.378], [10.722, 10.648, 23.206], [0.274, 5.422, 19.662], [1.641, 5.537, 18.212], [4.178, 1.906, 23.575], [2.738, 7.289, 18.071], [8.055, 1.9, 22.106], [2.606, 3.769, 17.818], [4.219, 7.149, 21.62], [5.398, 1.948, 19.137], [9.434, 8.901, 23.58], [7.962, 3.91, 18.087], [3.037, 8.917, 20.028], [4.175, 5.403, 23.581], [6.617, 5.399, 23.63], [4.213, 3.656, 21.62], [4.184, 3.544, 19.246], [5.472, 7.15, 23.206], [0.407, 7.438, 15.608], [2.807, 5.401, 22.104], [9.417, 3.803, 19.524], [4.273, 7.156, 19.444], [9.505, 7.081, 19.45], [6.938, 3.65, 21.817], [10.725, 7.15, 23.202], [3.016, 1.924, 20.004], [3.165, 3.551, 14.946], [8.792, 1.897, 19.93], [8.295, 5.43, 20.031], [9.464, 3.649, 21.623], [4.956, 7.68, 15.492], [1.456, 3.189, 16.092], [8.055, 5.4, 22.106], [4.304, 0.371, 19.492], [9.467, 10.648, 21.622], [1.368, 5.4, 23.627], [4.751, 5.646, 14.866], [9.497, 10.506, 19.565], [1.368, 1.899, 23.633], [6.624, 8.901, 23.632], [6.941, 10.649, 21.814], [5.467, 3.65, 23.204], [1.533, 5.548, 15.958], [7.247, 4.582, 15.722], [6.943, 7.151, 21.819], [5.475, 10.648, 23.204], [1.691, 10.65, 21.818], [4.218, 10.647, 21.623], [0.234, 8.768, 19.636], [9.468, 7.151, 21.62], [6.649, 7.414, 14.527], [2.81, 8.901, 22.106], [2.804, 1.9, 22.107], [5.452, 5.409, 19.476], [2.971, 5.444, 19.863], [1.694, 7.152, 21.812], [10.58, 6.948, 17.583], [10.718, 3.649, 23.206], [6.048, 9.419, 16.513], [8.06, 8.9, 22.107], [1.374, 8.898, 23.629], [5.463, 8.971, 19.339], [1.756, 5.258, 12.754], [10.521, 3.586, 17.713], [9.374, 6.848, 14.456], [7.029, 8.823, 18.158], [10.013, 10.74, 16.444], [2.893, 7.567, 14.914], [5.189, 3.999, 17.293], [2.398, 10.035, 14.797], [8.645, 1.559, 15.992], [8.162, 8.623, 14.137], [3.273, 10.43, 17.865], [6.605, 5.384, 17.816], [5.476, 1.556, 15.576], [7.912, 5.331, 13.633], [1.194, 1.223, 15.635], [10.334, 3.752, 15.105], [8.419, 10.216, 17.895], [8.849, 3.446, 16.337], [2.836, 5.567, 14.376], [5.352, 7.021, 17.385], [7.901, 1.846, 12.162], [0.835, 8.969, 13.846], [5.302, 1.27, 12.646]]}, "notes_on_the_results": {"known_limit": "Where our DFT code holds a lanthanide's 4f shell in the core, it uses pslibrary's PAW files with an added f projector. That projector was set by agreement with VASP, so a repeat in VASP isn't wholly independent. "}, "run_times": ["melt and quench of 2 cells with the learned potential PET-MAD, 64 runs (167 atoms): 2,134 to 5,450 s each on 4 vCPUs (AMD EPYC, Intel Xeon).", "r²SCAN relaxation in our DFT code, 127 runs (167 atoms): 148 to 1,973 s each on 16 vCPUs (AMD EPYC, Intel Xeon).", "HSE06 single point in our DFT code, 4 runs (167 atoms): 492 to 807 s each on 16 vCPUs (AMD EPYC)."]}